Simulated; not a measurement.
{"material": "Ni₃Sb on GaN(10-10)", "family": "contacts to nitride semiconductors", "design": {"semiconductor": "GaN", "face": "(10-10)", "contact": "Ni3Sb"}, "name": "Ni₃Sb on GaN(10-10)", "semiconductor": "GaN", "semiconductor_face": "(10-10)", "contact": "Ni3Sb", "contact_structure": "relaxed from COD 1537947", "contact_space_group": "Pmmn", "spin": "none, so any magnetic order is left out", "terminating_element": null, "segregated_element": null, "method": "Periodic cells of alternating semiconductor and contact, each with two interfaces and its own orientation of the contact, which takes the strain. The learned potential PET-MAD chose each cell's endings and arrangement. Our DFT code then relaxed all but the semiconductor's middle in r²SCAN (PAW, 480 eV). A barrier joins r²SCAN's Fermi level to the bulk's HSE06 band edges through the electrostatic potential in that middle, with spin–orbit coupling in the valence edge. It and the interface energy are means of the cell's two interfaces. The interface energy is against the bulk semiconductor and the strained contact, whose strain energy is the learned potential's, at the chemical potentials given, which are in the middle of any range that is left free, and against the pure element for any added atoms. That with no reservoir has each cell at the potentials that favour it least, of those that the two crystals allow. A relaxation has settled once its forces are under 0.12 eV/Å and the next step promises under 0.03 eV, or once they are under 0.35 eV/Å and two steps have gained under 0.03 eV.", "check_against_measurements": {"summary": "This method failed its comparison with measurements on such contacts. Against published electron barriers of 13 contacts on GaN and AlN, it was 1.16 eV off (root mean square), though studies of n-type and p-type layers differ by more than that among themselves. Within one study, the difference between two contacts was 1.00 eV off, which is worse than the 0.42 eV of predicting none. AlGaN₂, BN, most compounds and interface energies are unchecked. That comparison came before the search was made to favour stoichiometric faces, and a rerun of most of its cases was still worse than predicting none. The calculated gaps of GaN and AlN are 3.15 and 5.61 eV, against a measured 3.43 (Liu et al., MRS Proceedings) and 6.02 (Physical Review B 82, 075208, 2010). So these values are this method's, and aren't known to be a real contact's.", "properties": {}}, "notes": ["every interface is clean and at 0 K; the search lets the outer 3 to 4 Å of each crystal mix, which for a reactive metal can take up most or all of the contact, as that may be only 11 Å thick", "the search is short and can miss the lowest arrangement, and the barriers have no image lowering or band bending", "the k-mesh is shifted to leave out the zone's centre, so states at a band's very edge aren't sampled; a negative barrier means that the Fermi level lies in the band, and its size is rough", "VASP supplied the band edges' small steps from the k-mesh to the true extrema, and the spin–orbit shift", "in choosing the cells, any more or less N than a stoichiometric face has was priced at whichever end of the semiconductor's range of chemical potentials favours it least"], "electron_barrier_eV": 1.17, "hole_barrier_eV": 1.98, "hse06_band_gap_eV": 3.15, "interface_energy_J_per_m2": 1.35, "interface_energy_with_no_reservoir_J_per_m2": 1.42, "values_are": "means over the cells", "cells_without_a_result": 0, "barrier_standard_error_eV": 0.16, "barrier_standard_error_is": "from the 0.27 eV by which such a contact's cells usually scatter", "chemical_potentials_against_the_elements_eV": {"Ga": -0.65, "N": -0.65, "Ni": -0.07, "Sb": -0.2}, "cells": [{"contact_face": "(001)", "contact_strains_percent": [0.1, -1.5], "area_angstrom2": 66.2, "formula": "Ga64N64Ni61Sb24", "electron_barrier_eV": 1.36, "hole_barrier_eV": 1.79, "interface_energy_J_per_m2": 1.33, "rough_electron_barriers_at_the_semiconductors_upper_and_lower_faces_from_the_field_in_its_middle_eV": [1.23, 1.48], "k_mesh": [6, 2, 1], "largest_force_eV_per_angstrom": 0.113, "relaxation_settled": true, "thickest_mixed_layer_angstrom": 0.0, "contact_atoms": 85, "contact_atoms_over_3.6_angstrom_from_the_semiconductors": 72, "structure_from_the_learned_potential": {"lattice_angstrom": [[0.0, 5.194, 0.0], [-12.754, 0.0, 0.0], [4.178, -0.053, 39.749]], "species": ["Ni", "Ni", "Ni", "Ni", "Ni", "Ni", "Ni", "Ni", "Ni", "Sb", "Sb", "Sb", "Sb", "Sb", "Sb", "Ni", "Ni", "Ni", "N", "N", "N", "N", "Ga", "Ga", "Ga", "Ga", "Ga", "Ga", "N", "Ga", "Ga", "N", "N", "N", "N", "N", "Ga", "N", "N", "Ga", "Ga", "Ga", "N", "N", "Ga", "N", "N", "Ga", "Ga", "Ga", "Ga", "N", "Ga", "N", "Ga", "N", "Ga", "N", "Ga", "N", "Ga", "N", "Ga", "N", "Ga", "N", "Ga", "N", "Ga", "N", "Ga", "N", "Ga", "N", "Ga", "N", "Ga", "N", "Ga", "N", "Ga", "N", "Ga", "N", "Ga", "N", "Ga", "N", "Ga", "N", "Ga", "N", "Ga", "N", "Ga", "N", "Ga", "N", "Ga", "N", "Ga", "N", "Ga", "N", "Ga", "N", "Ga", "N", "Ga", "N", "Ga", "N", "Ga", "N", "Ga", "Ga", "N", "N", "Ga", "Ga", "N", "N", "Ga", "Ga", "Ga", "N", "N", "Ga", "N", "N", "N", "N", "N", "Ga", "Ga", "N", "Ga", "Ga", "Ga", "Ga", "Ga", "Ga", "N", "N", "N", "N", "Ni", "Ni", "Ni", "Ni", "Sb", "Sb", "Sb", "Sb", "Sb", "Sb", "Ni", "Ni", "Ni", "Ni", "Ni", "Ni", "Ni", "Ni", "Ni", "Ni", "Ni", "Ni", "Ni", "Ni", "Ni", "Ni", "Ni", "Ni", "Sb", "Sb", "Sb", "Sb", "Sb", "Sb", "Ni", "Ni", "Ni", "Ni", "Ni", "Ni", "Ni", "Ni", "Ni", "Ni", "Ni", "Ni", "Ni", "Ni", "Ni", "Ni", "Ni", "Ni", "Sb", "Sb", "Sb", "Sb", "Sb", "Sb", "Ni", "Ni", "Ni", "Ni", "Ni", "Ni", "Ni", "Ni", "Ni"], "cartesian_positions_angstrom": [[-6.302, 4.858, -14.618], [-2.024, 2.325, -14.602], [-2.025, 4.86, -14.592], [-10.565, 2.333, -14.598], [-6.309, 2.286, -14.605], [-10.562, 4.892, -14.59], [-4.178, 0.99, -13.964], [-8.446, 0.99, -13.941], [-12.664, 1.034, -13.909], [-4.161, 3.602, -13.902], [-8.431, 3.612, -13.892], [-12.654, 3.615, -13.813], [-2.121, 0.951, -12.436], [-10.535, 1.063, -12.429], [-6.304, 0.866, -12.418], [-1.89, 3.434, -12.083], [-8.284, 2.217, -11.759], [-4.342, 2.254, -11.769], [-7.981, 3.246, -10.163], [-4.769, 3.242, -10.156], [-1.613, 3.252, -10.138], [-11.151, 3.237, -10.09], [-4.799, 5.172, -10.058], [-7.963, 5.183, -10.06], [-11.138, 5.096, -10.008], [-1.602, 5.139, -9.96], [-12.734, 2.605, -9.287], [-6.378, 2.61, -9.245], [-12.746, 0.648, -9.22], [-9.589, 2.606, -9.224], [-3.185, 2.608, -9.211], [-9.548, 0.64, -9.163], [-3.21, 0.643, -9.162], [-6.376, 0.641, -9.139], [-0.014, 3.225, -7.388], [-6.376, 3.232, -7.376], [-12.75, 5.179, -7.341], [-3.192, 3.232, -7.356], [-9.555, 3.229, -7.352], [-9.553, 5.178, -7.318], [-6.379, 5.183, -7.309], [-3.201, 5.182, -7.306], [-11.162, 0.637, -6.441], [-1.591, 0.636, -6.44], [-11.165, 2.598, -6.457], [-4.786, 0.64, -6.416], [-7.969, 0.639, -6.416], [-1.588, 2.595, -6.445], [-7.968, 2.593, -6.44], [-4.788, 2.595, -6.441], [-4.783, -0.003, -4.58], [-4.784, 3.237, -4.602], [-1.592, -0.001, -4.591], [-1.595, 3.237, -4.604], [-11.16, -0.001, -4.593], [-11.162, 3.236, -4.609], [-7.971, -0.004, -4.581], [-7.969, 3.236, -4.599], [-6.377, 2.599, -3.682], [-6.377, 0.642, -3.682], [-3.188, 2.599, -3.682], [-3.188, 0.642, -3.682], [0.0, 2.599, -3.682], [0.0, 0.642, -3.682], [-9.565, 2.599, -3.682], [-9.565, 0.642, -3.682], [-3.188, 0.002, -1.841], [-3.188, 3.239, -1.841], [0.0, 0.002, -1.841], [0.0, 3.239, -1.841], [-9.565, 0.002, -1.841], [-9.565, 3.239, -1.841], [-6.377, 0.002, -1.841], [-6.377, 3.239, -1.841], [-4.783, 2.599, -0.92], [-4.783, 0.642, -0.92], [-1.594, 2.599, -0.92], [-1.594, 0.642, -0.92], [-11.16, 2.599, -0.92], [-11.16, 0.642, -0.92], [-7.971, 2.599, -0.92], [-7.971, 0.642, -0.92], [-1.594, 0.002, 0.92], [-1.594, 3.239, 0.92], [-11.16, 0.002, 0.92], [-11.16, 3.239, 0.92], [-7.971, 0.002, 0.92], [-7.971, 3.239, 0.92], [-4.783, 0.002, 0.92], [-4.783, 3.239, 0.92], [-3.188, 2.599, 1.841], [-3.188, 0.642, 1.841], [0.0, 2.599, 1.841], [0.0, 0.642, 1.841], [-9.565, 2.599, 1.841], [-9.565, 0.642, 1.841], [-6.377, 2.599, 1.841], [-6.377, 0.642, 1.841], [0.0, 0.002, 3.682], [0.0, 3.239, 3.682], [-9.565, 0.002, 3.682], [-9.565, 3.239, 3.682], [-6.377, 0.002, 3.682], [-6.377, 3.239, 3.682], [-3.188, 0.002, 3.682], [-3.188, 3.239, 3.682], [-1.593, 2.596, 4.579], [-1.594, 0.642, 4.601], [-11.16, 2.596, 4.579], [-11.16, 0.642, 4.601], [-7.969, 2.598, 4.59], [-7.968, 0.641, 4.612], [-4.783, 2.598, 4.59], [-4.786, 0.641, 4.612], [-1.588, 5.196, 6.439], [-11.164, 5.197, 6.439], [-1.591, 3.243, 6.414], [-11.162, 3.243, 6.414], [-7.963, 5.2, 6.454], [-4.79, 5.2, 6.454], [-7.966, 3.241, 6.441], [-4.787, 3.241, 6.44], [-3.173, 2.592, 7.306], [-9.579, 2.593, 7.306], [0.001, 2.593, 7.31], [-9.567, 0.642, 7.357], [-3.187, 0.642, 7.357], [-6.376, 2.593, 7.336], [0.0, 0.641, 7.372], [-6.377, 0.637, 7.415], [0.0, 3.246, 9.134], [-3.166, 3.249, 9.155], [-9.586, 3.249, 9.155], [-3.182, 5.212, 9.21], [-9.57, 5.213, 9.211], [-6.376, 3.259, 9.223], [0.001, 5.213, 9.242], [-6.376, 5.214, 9.307], [-7.99, 2.553, 9.973], [-4.761, 2.552, 9.974], [-11.175, 2.593, 10.07], [-1.577, 2.593, 10.071], [-4.756, 0.664, 10.144], [-7.997, 0.665, 10.145], [-11.152, 0.655, 10.156], [-1.602, 0.655, 10.155], [-10.757, 4.803, 11.744], [-1.992, 4.806, 11.746], [-4.401, 0.823, 12.083], [-8.353, 0.82, 12.086], [-12.751, 3.456, 12.402], [-4.19, 3.518, 12.434], [-8.559, 3.515, 12.436], [-6.376, 0.952, 13.783], [-10.615, 0.962, 13.882], [-2.134, 0.963, 13.883], [-2.119, 3.545, 13.947], [-10.63, 3.545, 13.95], [-6.375, 3.566, 13.947], [-4.268, 2.21, 14.576], [-8.484, 2.209, 14.578], [-12.752, 2.218, 14.592], [-12.752, 4.845, 14.598], [-4.269, 4.873, 14.595], [-8.482, 4.872, 14.597], [-2.131, 4.869, 16.138], [-6.376, 4.879, 16.121], [-10.621, 4.87, 16.141], [-2.127, 2.256, 16.136], [-6.377, 2.23, 16.111], [-10.625, 2.256, 16.139], [-12.752, 0.952, 16.789], [-4.251, 0.958, 16.795], [-8.501, 0.958, 16.798], [-12.752, 3.55, 16.816], [-4.257, 3.55, 16.795], [-8.494, 3.55, 16.798], [-2.126, 0.958, 18.423], [-6.377, 0.957, 18.42], [-10.626, 0.958, 18.428], [-2.129, 3.555, 18.43], [-6.377, 3.553, 18.416], [-10.622, 3.556, 18.435], [0.001, 4.853, 19.092], [-4.254, 4.851, 19.088], [-8.501, 4.852, 19.093], [0.0, 2.253, 19.096], [-4.254, 2.256, 19.091], [-8.501, 2.255, 19.097], [-2.126, 4.848, 20.64], [-6.378, 4.85, 20.64], [-10.625, 4.853, 20.647], [-2.127, 2.255, 20.643], [-6.379, 2.256, 20.642], [-10.626, 2.255, 20.65], [-12.75, 0.956, 21.303], [-4.255, 0.957, 21.301], [-8.503, 0.957, 21.316], [-12.752, 3.554, 21.315], [-4.253, 3.554, 21.314], [-8.5, 3.555, 21.32], [-2.126, 0.948, 22.918], [-6.384, 0.955, 22.926], [-10.62, 0.952, 22.943], [-2.128, 3.541, 22.947], [-6.379, 3.552, 22.955], [-10.622, 3.553, 22.946], [0.003, 4.85, 23.596], [-4.256, 4.853, 23.603], [-8.501, 4.836, 23.63], [0.006, 2.265, 23.597], [-4.259, 2.266, 23.604], [-8.502, 2.28, 23.619]]}, "structure_relaxed_in_r2scan": {"lattice_angstrom": [[0.0, 5.194, 0.0], [-12.754, 0.0, 0.0], [4.192, -0.035, 39.747]], "species": ["Ni", "Ni", "Ni", "Ni", "Ni", "Ni", "Ni", "Ni", "Ni", "Sb", "Sb", "Sb", "Sb", "Sb", "Sb", "Ni", "Ni", "Ni", "N", "N", "N", "N", "Ga", "Ga", "Ga", "Ga", "Ga", "Ga", "N", "Ga", "Ga", "N", "N", "N", "N", "N", "Ga", "N", "N", "Ga", "Ga", "Ga", "N", "N", "Ga", "N", "N", "Ga", "Ga", "Ga", "Ga", "N", "Ga", "N", "Ga", "N", "Ga", "N", "Ga", "N", "Ga", "N", "Ga", "N", "Ga", "N", "Ga", "N", "Ga", "N", "Ga", "N", "Ga", "N", "Ga", "N", "Ga", "N", "Ga", "N", "Ga", "N", "Ga", "N", "Ga", "N", "Ga", "N", "Ga", "N", "Ga", "N", "Ga", "N", "Ga", "N", "Ga", "N", "Ga", "N", "Ga", "N", "Ga", "N", "Ga", "N", "Ga", "N", "Ga", "N", "Ga", "N", "Ga", "N", "Ga", "Ga", "N", "N", "Ga", "Ga", "N", "N", "Ga", "Ga", "Ga", "N", "N", "Ga", "N", "N", "N", "N", "N", "Ga", "Ga", "N", "Ga", "Ga", "Ga", "Ga", "Ga", "Ga", "N", "N", "N", "N", "Ni", "Ni", "Ni", "Ni", "Sb", "Sb", "Sb", "Sb", "Sb", "Sb", "Ni", "Ni", "Ni", "Ni", "Ni", "Ni", "Ni", "Ni", "Ni", "Ni", "Ni", "Ni", "Ni", "Ni", "Ni", "Ni", "Ni", "Ni", "Sb", "Sb", "Sb", "Sb", "Sb", "Sb", "Ni", "Ni", "Ni", "Ni", "Ni", "Ni", "Ni", "Ni", "Ni", "Ni", "Ni", "Ni", "Ni", "Ni", "Ni", "Ni", "Ni", "Ni", "Sb", "Sb", "Sb", "Sb", "Sb", "Sb", "Ni", "Ni", "Ni", "Ni", "Ni", "Ni", "Ni", "Ni", "Ni"], "cartesian_positions_angstrom": [[-6.312, 4.84, -14.611], [-2.036, 2.316, -14.61], [-2.04, 4.834, -14.573], [-10.583, 2.324, -14.592], [-6.327, 2.275, -14.592], [-10.585, 4.877, -14.572], [-4.187, 0.98, -13.958], [-8.466, 0.972, -13.938], [-12.681, 1.023, -13.896], [-4.173, 3.582, -13.884], [-8.454, 3.595, -13.883], [-12.67, 3.6, -13.809], [-2.138, 0.971, -12.441], [-10.537, 1.069, -12.425], [-6.307, 0.868, -12.434], [-1.872, 3.443, -12.085], [-8.276, 2.216, -11.75], [-4.35, 2.244, -11.748], [-7.977, 3.261, -10.149], [-4.769, 3.261, -10.139], [-1.604, 3.263, -10.124], [-11.146, 3.249, -10.08], [-4.791, 5.191, -10.069], [-7.956, 5.194, -10.072], [-11.128, 5.109, -10.022], [-1.6, 5.151, -9.978], [-12.73, 2.615, -9.293], [-6.378, 2.626, -9.246], [-12.741, 0.658, -9.22], [-9.581, 2.617, -9.229], [-3.183, 2.619, -9.217], [-9.542, 0.651, -9.157], [-3.2, 0.657, -9.153], [-6.37, 0.662, -9.139], [-0.011, 3.232, -7.38], [-6.374, 3.241, -7.364], [-12.747, 5.183, -7.357], [-3.189, 3.238, -7.35], [-9.553, 3.234, -7.343], [-9.552, 5.183, -7.329], [-6.376, 5.193, -7.321], [-3.196, 5.187, -7.316], [-11.162, 0.642, -6.44], [-1.587, 0.641, -6.438], [-11.164, 2.602, -6.461], [-4.782, 0.645, -6.414], [-7.967, 0.644, -6.414], [-1.587, 2.599, -6.449], [-7.966, 2.598, -6.442], [-4.786, 2.6, -6.444], [-4.783, -0.002, -4.588], [-4.783, 3.238, -4.596], [-1.592, -0.002, -4.599], [-1.595, 3.237, -4.597], [-11.16, -0.001, -4.603], [-11.161, 3.237, -4.602], [-7.971, -0.003, -4.59], [-7.968, 3.238, -4.592], [-6.377, 2.599, -3.682], [-6.377, 0.642, -3.682], [-3.188, 2.599, -3.682], [-3.188, 0.642, -3.682], [0.0, 2.599, -3.682], [0.0, 0.642, -3.682], [-9.565, 2.599, -3.682], [-9.565, 0.642, -3.682], [-3.188, 0.002, -1.841], [-3.188, 3.239, -1.841], [0.0, 0.002, -1.841], [0.0, 3.239, -1.841], [-9.565, 0.002, -1.841], [-9.565, 3.239, -1.841], [-6.377, 0.002, -1.841], [-6.377, 3.239, -1.841], [-4.783, 2.599, -0.92], [-4.783, 0.642, -0.92], [-1.594, 2.599, -0.92], [-1.594, 0.642, -0.92], [-11.16, 2.599, -0.92], [-11.16, 0.642, -0.92], [-7.971, 2.599, -0.92], [-7.971, 0.642, -0.92], [-1.594, 0.002, 0.92], [-1.594, 3.239, 0.92], [-11.16, 0.002, 0.92], [-11.16, 3.239, 0.92], [-7.971, 0.002, 0.92], [-7.971, 3.239, 0.92], [-4.783, 0.002, 0.92], [-4.783, 3.239, 0.92], [-3.188, 2.599, 1.841], [-3.188, 0.642, 1.841], [0.0, 2.599, 1.841], [0.0, 0.642, 1.841], [-9.565, 2.599, 1.841], [-9.565, 0.642, 1.841], [-6.377, 2.599, 1.841], [-6.377, 0.642, 1.841], [0.0, 0.002, 3.682], [0.0, 3.239, 3.682], [-9.565, 0.002, 3.682], [-9.565, 3.239, 3.682], [-6.377, 0.002, 3.682], [-6.377, 3.239, 3.682], [-3.188, 0.002, 3.682], [-3.188, 3.239, 3.682], [-1.593, 2.595, 4.587], [-1.594, 0.642, 4.595], [-11.161, 2.595, 4.587], [-11.16, 0.642, 4.595], [-7.97, 2.597, 4.598], [-7.968, 0.641, 4.606], [-4.784, 2.597, 4.598], [-4.786, 0.641, 4.606], [-1.589, 5.2, 6.442], [-11.164, 5.2, 6.442], [-1.592, 3.246, 6.412], [-11.161, 3.246, 6.412], [-7.963, 5.201, 6.458], [-4.791, 5.201, 6.458], [-7.964, 3.242, 6.439], [-4.789, 3.242, 6.438], [-3.175, 2.595, 7.318], [-9.578, 2.595, 7.318], [0.0, 2.601, 7.324], [-9.567, 0.645, 7.348], [-3.187, 0.645, 7.348], [-6.377, 2.594, 7.353], [0.0, 0.649, 7.359], [-6.377, 0.64, 7.407], [0.0, 3.264, 9.136], [-3.17, 3.259, 9.148], [-9.584, 3.258, 9.148], [-3.182, 5.22, 9.215], [-9.572, 5.22, 9.216], [-6.377, 3.264, 9.222], [-0.0, 5.228, 9.244], [-6.377, 5.218, 9.31], [-7.996, 2.562, 9.993], [-4.757, 2.562, 9.993], [-11.175, 2.609, 10.09], [-1.579, 2.61, 10.09], [-4.76, 0.673, 10.126], [-7.994, 0.673, 10.126], [-11.153, 0.672, 10.136], [-1.601, 0.672, 10.135], [-10.767, 4.799, 11.726], [-1.985, 4.8, 11.726], [-4.406, 0.818, 12.078], [-8.351, 0.814, 12.078], [-12.753, 3.462, 12.424], [-4.198, 3.533, 12.443], [-8.553, 3.53, 12.444], [-6.378, 0.94, 13.77], [-10.611, 0.949, 13.87], [-2.138, 0.95, 13.868], [-2.131, 3.54, 13.942], [-10.621, 3.539, 13.944], [-6.376, 3.555, 13.946], [-4.275, 2.188, 14.56], [-8.479, 2.19, 14.565], [-12.752, 2.204, 14.586], [-12.752, 4.835, 14.59], [-4.275, 4.873, 14.603], [-8.478, 4.87, 14.606], [-2.127, 4.859, 16.129], [-6.377, 4.874, 16.128], [-10.623, 4.86, 16.131], [-2.126, 2.248, 16.122], [-6.377, 2.223, 16.108], [-10.626, 2.246, 16.123], [-12.752, 0.939, 16.777], [-4.244, 0.95, 16.79], [-8.51, 0.949, 16.79], [-12.751, 3.542, 16.816], [-4.256, 3.54, 16.789], [-8.497, 3.541, 16.799], [-2.124, 0.946, 18.419], [-6.378, 0.952, 18.42], [-10.627, 0.947, 18.429], [-2.13, 3.544, 18.431], [-6.377, 3.547, 18.413], [-10.621, 3.544, 18.437], [-0.0, 4.843, 19.097], [-4.253, 4.845, 19.085], [-8.499, 4.849, 19.097], [0.001, 2.242, 19.089], [-4.25, 2.246, 19.082], [-8.503, 2.246, 19.095], [-2.125, 4.837, 20.647], [-6.375, 4.839, 20.643], [-10.628, 4.842, 20.655], [-2.123, 2.248, 20.638], [-6.38, 2.258, 20.638], [-10.626, 2.251, 20.654], [-12.749, 0.948, 21.302], [-4.254, 0.95, 21.295], [-8.504, 0.953, 21.316], [-12.753, 3.544, 21.32], [-4.252, 3.544, 21.314], [-8.5, 3.552, 21.324], [-2.128, 0.949, 22.918], [-6.38, 0.956, 22.92], [-10.62, 0.95, 22.947], [-2.13, 3.534, 22.958], [-6.371, 3.553, 22.975], [-10.628, 3.553, 22.954], [0.002, 4.846, 23.609], [-4.253, 4.851, 23.612], [-8.498, 4.84, 23.637], [0.001, 2.262, 23.606], [-4.258, 2.265, 23.616], [-8.498, 2.282, 23.614]]}}, {"contact_face": "(101)", "contact_strains_percent": [3.3, -1.5], "area_angstrom2": 33.1, "formula": "Ga32N32Ni26Sb10", "electron_barrier_eV": 1.11, "hole_barrier_eV": 2.05, "interface_energy_J_per_m2": 1.37, "k_mesh": [6, 4, 1], "largest_force_eV_per_angstrom": 0.062, "relaxation_settled": true, "thickest_mixed_layer_angstrom": 0.0, "contact_atoms": 36, "contact_atoms_over_3.6_angstrom_from_the_semiconductors": 28, "structure_from_the_learned_potential": {"lattice_angstrom": [[0.0, 5.194, 0.0], [-6.377, 0.0, 0.0], [3.22, 0.013, 36.917]], "species": ["Ni", "Sb", "Ni", "Ni", "Ni", "Ni", "Sb", "Ni", "Sb", "Ni", "Ga", "N", "N", "Ga", "Ga", "N", "N", "Ga", "N", "Ga", "Ga", "N", "N", "N", "Ga", "Ga", "Ga", "N", "Ga", "N", "Ga", "N", "Ga", "N", "Ga", "N", "Ga", "N", "Ga", "N", "Ga", "N", "Ga", "N", "Ga", "N", "Ga", "N", "Ga", "N", "Ga", "N", "Ga", "N", "Ga", "N", "Ga", "N", "Ga", "Ga", "N", "N", "N", "Ga", "Ga", "N", "N", "Ga", "N", "Ga", "Ga", "N", "N", "Ga", "Ni", "Sb", "Ni", "Sb", "Ni", "Ni", "Ni", "Ni", "Sb", "Ni", "Sb", "Ni", "Ni", "Ni", "Ni", "Ni", "Ni", "Sb", "Sb", "Ni", "Ni", "Ni", "Ni", "Ni", "Ni", "Sb"], "cartesian_positions_angstrom": [[-5.153, 0.44, -15.23], [-5.145, 3.043, -15.216], [-3.195, 1.781, -14.16], [-3.2, 4.305, -14.137], [-0.346, 1.749, -13.681], [-0.332, 4.324, -13.644], [-4.791, 0.51, -12.588], [-2.049, 0.428, -12.446], [-1.904, 2.988, -12.164], [-4.456, 3.068, -12.14], [-1.608, 5.235, -10.147], [-4.762, 3.209, -10.159], [-1.599, 3.251, -10.044], [-4.776, 5.11, -9.967], [-6.348, 2.582, -9.245], [-0.009, 0.633, -9.204], [-3.19, 0.638, -9.162], [-3.211, 2.585, -9.182], [-6.37, 3.225, -7.384], [-0.01, 5.18, -7.339], [-3.183, 5.184, -7.314], [-3.192, 3.232, -7.346], [-4.791, 0.634, -6.435], [-1.59, 0.639, -6.43], [-1.587, 2.595, -6.443], [-4.788, 2.592, -6.434], [-4.784, -0.001, -4.588], [-4.785, 3.238, -4.601], [-1.592, -0.001, -4.585], [-1.592, 3.237, -4.606], [0.0, 2.599, -3.682], [0.0, 0.642, -3.682], [-3.188, 2.599, -3.682], [-3.188, 0.642, -3.682], [-3.188, 0.002, -1.841], [-3.188, 3.239, -1.841], [0.0, 0.002, -1.841], [0.0, 3.239, -1.841], [-4.783, 2.599, -0.92], [-4.783, 0.642, -0.92], [-1.594, 2.599, -0.92], [-1.594, 0.642, -0.92], [-1.594, 0.002, 0.92], [-1.594, 3.239, 0.92], [-4.783, 0.002, 0.92], [-4.783, 3.239, 0.92], [-3.188, 2.599, 1.841], [-3.188, 0.642, 1.841], [0.0, 2.599, 1.841], [0.0, 0.642, 1.841], [0.0, 0.002, 3.682], [0.0, 3.239, 3.682], [-3.188, 0.002, 3.682], [-3.188, 3.239, 3.682], [-1.595, 2.598, 4.586], [-1.597, 0.643, 4.605], [-4.78, 2.598, 4.588], [-4.782, 0.643, 4.601], [-4.777, 5.196, 6.434], [-1.601, 5.199, 6.444], [-1.598, 3.244, 6.43], [-4.775, 3.239, 6.435], [-6.374, 0.644, 7.347], [-0.005, 2.596, 7.316], [-3.178, 2.594, 7.339], [-3.196, 0.638, 7.384], [0.002, 3.249, 9.165], [-6.354, 5.196, 9.183], [-3.179, 3.244, 9.204], [-3.217, 5.193, 9.245], [-4.788, 2.529, 9.97], [-1.59, 0.668, 10.044], [-4.803, 0.626, 10.159], [-1.581, 2.65, 10.145], [-5.11, 0.488, 12.138], [-1.286, 0.408, 12.17], [-1.145, 3.041, 12.448], [-4.777, 3.12, 12.59], [-2.866, 1.743, 13.644], [-2.852, 4.359, 13.68], [-6.362, 1.721, 14.137], [-6.366, 4.392, 14.162], [-4.417, 0.46, 15.223], [-4.41, 3.051, 15.237], [-1.664, 3.048, 15.584], [-1.654, 0.459, 15.599], [-6.056, 4.352, 16.726], [-6.059, 1.757, 16.722], [-3.343, 1.755, 17.164], [-3.343, 4.353, 17.164], [-1.374, 3.055, 18.244], [-1.361, 0.456, 18.257], [-4.982, 3.054, 18.661], [-4.968, 0.458, 18.673], [-3.0, 4.35, 19.755], [-3.001, 1.756, 19.756], [-0.292, 1.756, 20.192], [-0.291, 4.354, 20.196], [-4.691, 3.056, 21.315], [-4.679, 0.45, 21.33]]}, "structure_relaxed_in_r2scan": {"lattice_angstrom": [[0.0, 5.194, 0.0], [-6.377, 0.0, 0.0], [3.224, 0.008, 36.869]], "species": ["Ni", "Sb", "Ni", "Ni", "Ni", "Ni", "Sb", "Ni", "Sb", "Ni", "Ga", "N", "N", "Ga", "Ga", "N", "N", "Ga", "N", "Ga", "Ga", "N", "N", "N", "Ga", "Ga", "Ga", "N", "Ga", "N", "Ga", "N", "Ga", "N", "Ga", "N", "Ga", "N", "Ga", "N", "Ga", "N", "Ga", "N", "Ga", "N", "Ga", "N", "Ga", "N", "Ga", "N", "Ga", "N", "Ga", "N", "Ga", "N", "Ga", "Ga", "N", "N", "N", "Ga", "Ga", "N", "N", "Ga", "N", "Ga", "Ga", "N", "N", "Ga", "Ni", "Sb", "Ni", "Sb", "Ni", "Ni", "Ni", "Ni", "Sb", "Ni", "Sb", "Ni", "Ni", "Ni", "Ni", "Ni", "Ni", "Sb", "Sb", "Ni", "Ni", "Ni", "Ni", "Ni", "Ni", "Sb"], "cartesian_positions_angstrom": [[-5.158, 0.452, -15.232], [-5.176, 3.055, -15.218], [-3.212, 1.801, -14.158], [-3.223, 4.297, -14.124], [-0.295, 1.766, -13.618], [-0.284, 4.329, -13.589], [-4.752, 0.519, -12.586], [-2.025, 0.435, -12.469], [-1.91, 2.998, -12.161], [-4.463, 3.066, -12.116], [-1.607, 5.254, -10.156], [-4.76, 3.228, -10.13], [-1.607, 3.272, -10.05], [-4.773, 5.133, -9.989], [-6.35, 2.596, -9.254], [-0.009, 0.647, -9.206], [-3.186, 0.653, -9.159], [-3.212, 2.598, -9.18], [-6.374, 3.231, -7.383], [-0.01, 5.184, -7.353], [-3.182, 5.186, -7.325], [-3.19, 3.237, -7.338], [-4.791, 0.638, -6.438], [-1.589, 0.641, -6.43], [-1.586, 2.597, -6.445], [-4.79, 2.595, -6.44], [-4.785, -0.001, -4.596], [-4.785, 3.237, -4.6], [-1.592, -0.002, -4.591], [-1.592, 3.237, -4.602], [0.0, 2.599, -3.682], [0.0, 0.642, -3.682], [-3.188, 2.599, -3.682], [-3.188, 0.642, -3.682], [-3.188, 0.002, -1.841], [-3.188, 3.239, -1.841], [0.0, 0.002, -1.841], [0.0, 3.239, -1.841], [-4.783, 2.599, -0.92], [-4.783, 0.642, -0.92], [-1.594, 2.599, -0.92], [-1.594, 0.642, -0.92], [-1.594, 0.002, 0.92], [-1.594, 3.239, 0.92], [-4.783, 0.002, 0.92], [-4.783, 3.239, 0.92], [-3.188, 2.599, 1.841], [-3.188, 0.642, 1.841], [0.0, 2.599, 1.841], [0.0, 0.642, 1.841], [0.0, 0.002, 3.682], [0.0, 3.239, 3.682], [-3.188, 0.002, 3.682], [-3.188, 3.239, 3.682], [-1.596, 2.596, 4.592], [-1.596, 0.641, 4.602], [-4.78, 2.597, 4.596], [-4.781, 0.642, 4.6], [-4.775, 5.196, 6.44], [-1.602, 5.197, 6.446], [-1.599, 3.241, 6.431], [-4.774, 3.238, 6.439], [-6.375, 0.644, 7.339], [-0.006, 2.594, 7.326], [-3.178, 2.591, 7.354], [-3.191, 0.638, 7.383], [-0.001, 3.256, 9.16], [-6.353, 5.201, 9.182], [-3.179, 3.25, 9.207], [-3.215, 5.199, 9.256], [-4.792, 2.543, 9.991], [-1.581, 0.681, 10.052], [-4.804, 0.638, 10.131], [-1.581, 2.663, 10.157], [-5.103, 0.478, 12.118], [-1.279, 0.409, 12.164], [-1.164, 3.039, 12.472], [-4.813, 3.124, 12.59], [-2.905, 1.741, 13.594], [-2.893, 4.371, 13.623], [-6.342, 1.708, 14.13], [-6.354, 4.407, 14.162], [-4.39, 0.466, 15.225], [-4.407, 3.058, 15.238], [-1.683, 3.051, 15.542], [-1.632, 0.462, 15.579], [-6.067, 4.358, 16.707], [-6.071, 1.759, 16.698], [-3.327, 1.759, 17.157], [-3.327, 4.358, 17.154], [-1.395, 3.06, 18.229], [-1.345, 0.461, 18.243], [-4.998, 3.058, 18.633], [-4.948, 0.463, 18.647], [-3.016, 4.356, 19.719], [-3.015, 1.76, 19.722], [-0.275, 1.761, 20.169], [-0.271, 4.356, 20.178], [-4.71, 3.059, 21.296], [-4.659, 0.454, 21.333]]}}, {"contact_face": "(100)", "contact_strains_percent": [-1.5, -5.1], "area_angstrom2": 66.2, "formula": "Ga64N64Ni53Sb21", "electron_barrier_eV": 1.06, "hole_barrier_eV": 2.09, "interface_energy_J_per_m2": 1.34, "k_mesh": [6, 2, 1], "largest_force_eV_per_angstrom": 0.075, "relaxation_settled": true, "thickest_mixed_layer_angstrom": 0.0, "contact_atoms": 74, "contact_atoms_over_3.6_angstrom_from_the_semiconductors": 60, "structure_from_the_learned_potential": {"lattice_angstrom": [[0.0, 5.194, 0.0], [-12.754, 0.0, 0.0], [-1.327, 2.509, 37.436]], "species": ["Ni", "Ni", "Ni", "Ni", "Ni", "Ni", "Ni", "Sb", "Sb", "Ni", "Ni", "Sb", "Sb", "Sb", "Sb", "Ni", "Ni", "Ni", "Ni", "N", "N", "N", "N", "Ga", "Ga", "Ga", "Ga", "Ga", "Ga", "Ga", "Ga", "N", "N", "N", "N", "N", "N", "N", "N", "Ga", "Ga", "Ga", "Ga", "N", "N", "N", "N", "Ga", "Ga", "Ga", "Ga", "Ga", "N", "Ga", "N", "Ga", "N", "Ga", "N", "Ga", "N", "Ga", "N", "Ga", "N", "Ga", "N", "Ga", "N", "Ga", "N", "Ga", "N", "Ga", "N", "Ga", "N", "Ga", "N", "Ga", "N", "Ga", "N", "Ga", "N", "Ga", "N", "Ga", "N", "Ga", "N", "Ga", "N", "Ga", "N", "Ga", "N", "Ga", "N", "Ga", "N", "Ga", "N", "Ga", "N", "Ga", "N", "Ga", "N", "Ga", "N", "Ga", "N", "Ga", "N", "Ga", "N", "Ga", "Ga", "N", "N", "Ga", "N", "Ga", "Ga", "N", "Ga", "N", "Ga", "N", "N", "N", "N", "Ga", "Ga", "N", "N", "Ga", "Ga", "Ga", "Ga", "Ga", "Ga", "N", "N", "N", "N", "Ni", "Ni", "Ni", "Ni", "Sb", "Sb", "Sb", "Ni", "Sb", "Ni", "Sb", "Ni", "Sb", "Ni", "Ni", "Ni", "Ni", "Ni", "Ni", "Sb", "Sb", "Sb", "Ni", "Ni", "Ni", "Ni", "Ni", "Ni", "Ni", "Ni", "Ni", "Ni", "Ni", "Ni", "Ni", "Ni", "Ni", "Ni", "Ni", "Ni", "Sb", "Sb", "Sb", "Sb", "Sb", "Sb", "Ni", "Ni", "Ni", "Ni", "Ni", "Ni", "Ni", "Ni", "Ni"], "cartesian_positions_angstrom": [[-9.566, 4.811, -14.444], [-1.078, 2.286, -14.538], [-5.268, 2.286, -14.594], [-5.271, 4.816, -14.57], [-1.08, 4.814, -14.517], [-9.569, 2.274, -14.397], [-3.181, 0.974, -14.023], [-11.718, 3.568, -13.915], [-7.396, 3.566, -14.028], [-11.691, 0.954, -13.97], [-7.415, 0.967, -14.043], [-3.182, 3.554, -13.847], [-1.001, 0.931, -12.404], [-5.376, 0.93, -12.445], [-9.538, 0.829, -12.313], [-5.14, 3.423, -12.102], [-1.234, 3.426, -12.08], [-11.546, 2.214, -11.767], [-7.563, 2.26, -11.822], [-11.167, 3.237, -10.156], [-7.961, 3.231, -10.174], [-1.569, 3.254, -10.14], [-4.808, 3.252, -10.157], [-7.992, 5.163, -10.057], [-11.147, 5.174, -10.055], [-4.805, 5.14, -9.986], [-1.577, 5.139, -9.965], [-9.562, 2.602, -9.244], [-3.191, 2.607, -9.31], [-12.748, 2.605, -9.21], [-6.382, 2.603, -9.224], [-3.195, 0.651, -9.221], [-12.734, 0.642, -9.146], [-6.401, 0.639, -9.164], [-9.565, 0.635, -9.122], [-9.564, 3.229, -7.374], [-3.191, 3.226, -7.417], [-6.38, 3.229, -7.366], [-12.752, 3.23, -7.355], [-3.192, 5.182, -7.336], [-9.565, 5.179, -7.301], [-12.741, 5.18, -7.301], [-6.391, 5.18, -7.312], [-1.602, 0.639, -6.441], [-4.782, 0.639, -6.443], [-11.158, 0.639, -6.411], [-7.971, 0.638, -6.414], [-1.604, 2.598, -6.453], [-4.777, 2.598, -6.456], [-11.153, 2.593, -6.437], [-7.974, 2.593, -6.44], [-4.782, -0.001, -4.592], [-4.781, 3.235, -4.614], [-1.596, -0.001, -4.591], [-1.598, 3.236, -4.612], [-11.158, -0.004, -4.577], [-11.159, 3.236, -4.601], [-7.971, -0.004, -4.579], [-7.972, 3.236, -4.603], [-6.377, 2.599, -3.682], [-6.377, 0.642, -3.682], [-3.188, 2.599, -3.682], [-3.188, 0.642, -3.682], [0.0, 2.599, -3.682], [0.0, 0.642, -3.682], [-9.565, 2.599, -3.682], [-9.565, 0.642, -3.682], [-3.188, 0.002, -1.841], [-3.188, 3.239, -1.841], [0.0, 0.002, -1.841], [0.0, 3.239, -1.841], [-9.565, 0.002, -1.841], [-9.565, 3.239, -1.841], [-6.377, 0.002, -1.841], [-6.377, 3.239, -1.841], [-4.783, 2.599, -0.92], [-4.783, 0.642, -0.92], [-1.594, 2.599, -0.92], [-1.594, 0.642, -0.92], [-11.16, 2.599, -0.92], [-11.16, 0.642, -0.92], [-7.971, 2.599, -0.92], [-7.971, 0.642, -0.92], [-1.594, 0.002, 0.92], [-1.594, 3.239, 0.92], [-11.16, 0.002, 0.92], [-11.16, 3.239, 0.92], [-7.971, 0.002, 0.92], [-7.971, 3.239, 0.92], [-4.783, 0.002, 0.92], [-4.783, 3.239, 0.92], [-3.188, 2.599, 1.841], [-3.188, 0.642, 1.841], [0.0, 2.599, 1.841], [0.0, 0.642, 1.841], [-9.565, 2.599, 1.841], [-9.565, 0.642, 1.841], [-6.377, 2.599, 1.841], [-6.377, 0.642, 1.841], [0.0, 0.002, 3.682], [0.0, 3.239, 3.682], [-9.565, 0.002, 3.682], [-9.565, 3.239, 3.682], [-6.377, 0.002, 3.682], [-6.377, 3.239, 3.682], [-3.188, 0.002, 3.682], [-3.188, 3.239, 3.682], [-1.591, 2.596, 4.586], [-1.591, 0.64, 4.609], [-11.159, 2.598, 4.598], [-11.16, 0.639, 4.624], [-7.974, 2.596, 4.586], [-7.976, 0.64, 4.608], [-4.782, 2.593, 4.567], [-4.783, 0.644, 4.588], [-4.78, 5.196, 6.417], [-4.78, 3.245, 6.393], [-7.983, 5.198, 6.449], [-1.584, 5.198, 6.45], [-7.982, 3.24, 6.43], [-1.585, 3.24, 6.43], [-11.16, 5.202, 6.473], [-11.161, 3.24, 6.456], [-3.2, 2.59, 7.286], [-6.362, 2.59, 7.28], [-6.372, 0.642, 7.335], [-9.563, 2.59, 7.337], [-3.192, 0.641, 7.343], [-0.005, 2.59, 7.337], [-9.567, 0.635, 7.418], [-0.002, 0.635, 7.418], [-3.208, 3.254, 9.112], [-6.352, 3.253, 9.102], [-6.354, 5.212, 9.189], [-3.205, 5.214, 9.201], [-9.56, 3.252, 9.222], [-0.01, 3.253, 9.217], [-9.558, 5.209, 9.308], [-0.012, 5.209, 9.308], [-1.629, 2.549, 9.958], [-7.933, 2.55, 9.944], [-11.163, 2.544, 10.013], [-4.782, 2.617, 10.068], [-7.927, 0.661, 10.114], [-1.636, 0.659, 10.137], [-11.163, 0.653, 10.205], [-4.783, 0.669, 10.139], [-4.769, 4.739, 11.734], [-7.446, 0.763, 12.014], [-2.071, 0.756, 12.054], [-11.211, 0.799, 12.18], [-2.609, 3.455, 12.336], [-6.928, 3.459, 12.299], [-11.208, 3.481, 12.519], [-4.793, 3.468, 13.904], [-9.116, 0.88, 13.896], [-0.515, 3.484, 14.128], [-0.484, 0.88, 14.054], [-9.077, 3.482, 14.032], [-4.808, 0.885, 14.0], [-6.97, 2.128, 14.378], [-2.662, 4.809, 14.434], [-2.657, 2.129, 14.42], [-6.969, 4.81, 14.391], [-11.154, 2.146, 14.609], [-11.152, 4.804, 14.631], [-10.922, 3.47, 16.737], [-2.43, 3.474, 16.546], [-6.702, 3.474, 16.49], [-8.854, 4.82, 16.281], [-0.306, 4.815, 16.432], [-4.57, 4.813, 16.303], [-8.848, 2.13, 16.275], [-0.309, 2.136, 16.427], [-4.572, 2.156, 16.293], [-10.933, 0.882, 16.737], [-2.437, 0.879, 16.566], [-6.69, 0.876, 16.503], [-10.272, 4.775, 18.794], [-1.787, 4.77, 18.633], [-6.028, 4.769, 18.569], [-8.196, 3.475, 18.666], [-12.463, 3.476, 18.855], [-3.955, 3.474, 18.724], [-10.273, 2.171, 18.801], [-1.786, 2.176, 18.632], [-6.027, 2.176, 18.564], [-8.202, 0.878, 18.664], [-12.471, 0.877, 18.868], [-3.964, 0.877, 18.759], [-10.795, 3.48, 20.892], [-2.298, 3.468, 20.761], [-6.506, 3.467, 20.701], [-8.652, 4.808, 21.076], [-0.203, 4.807, 21.212], [-4.432, 4.816, 21.174], [-8.663, 2.159, 21.093], [-0.194, 2.157, 21.215], [-4.43, 2.126, 21.197], [-10.793, 0.865, 20.906], [-2.296, 0.878, 20.771], [-6.528, 0.88, 20.704]]}, "structure_relaxed_in_r2scan": {"lattice_angstrom": [[0.0, 5.194, 0.0], [-12.754, 0.0, 0.0], [-1.262, 2.534, 37.473]], "species": ["Ni", "Ni", "Ni", "Ni", "Ni", "Ni", "Ni", "Sb", "Sb", "Ni", "Ni", "Sb", "Sb", "Sb", "Sb", "Ni", "Ni", "Ni", "Ni", "N", "N", "N", "N", "Ga", "Ga", "Ga", "Ga", "Ga", "Ga", "Ga", "Ga", "N", "N", "N", "N", "N", "N", "N", "N", "Ga", "Ga", "Ga", "Ga", "N", "N", "N", "N", "Ga", "Ga", "Ga", "Ga", "Ga", "N", "Ga", "N", "Ga", "N", "Ga", "N", "Ga", "N", "Ga", "N", "Ga", "N", "Ga", "N", "Ga", "N", "Ga", "N", "Ga", "N", "Ga", "N", "Ga", "N", "Ga", "N", "Ga", "N", "Ga", "N", "Ga", "N", "Ga", "N", "Ga", "N", "Ga", "N", "Ga", "N", "Ga", "N", "Ga", "N", "Ga", "N", "Ga", "N", "Ga", "N", "Ga", "N", "Ga", "N", "Ga", "N", "Ga", "N", "Ga", "N", "Ga", "N", "Ga", "N", "Ga", "Ga", "N", "N", "Ga", "N", "Ga", "Ga", "N", "Ga", "N", "Ga", "N", "N", "N", "N", "Ga", "Ga", "N", "N", "Ga", "Ga", "Ga", "Ga", "Ga", "Ga", "N", "N", "N", "N", "Ni", "Ni", "Ni", "Ni", "Sb", "Sb", "Sb", "Ni", "Sb", "Ni", "Sb", "Ni", "Sb", "Ni", "Ni", "Ni", "Ni", "Ni", "Ni", "Sb", "Sb", "Sb", "Ni", "Ni", "Ni", "Ni", "Ni", "Ni", "Ni", "Ni", "Ni", "Ni", "Ni", "Ni", "Ni", "Ni", "Ni", "Ni", "Ni", "Ni", "Sb", "Sb", "Sb", "Sb", "Sb", "Sb", "Ni", "Ni", "Ni", "Ni", "Ni", "Ni", "Ni", "Ni", "Ni"], "cartesian_positions_angstrom": [[-9.549, 4.776, -14.468], [-1.074, 2.267, -14.572], [-5.251, 2.271, -14.62], [-5.257, 4.772, -14.566], [-1.073, 4.768, -14.526], [-9.553, 2.252, -14.438], [-3.168, 0.944, -14.01], [-11.706, 3.535, -13.848], [-7.384, 3.536, -13.957], [-11.688, 0.925, -13.938], [-7.394, 0.942, -14.012], [-3.171, 3.523, -13.808], [-1.011, 0.927, -12.426], [-5.356, 0.933, -12.461], [-9.522, 0.833, -12.352], [-5.143, 3.409, -12.094], [-1.224, 3.399, -12.076], [-11.534, 2.18, -11.72], [-7.554, 2.244, -11.773], [-11.166, 3.26, -10.134], [-7.962, 3.253, -10.151], [-1.571, 3.27, -10.129], [-4.805, 3.269, -10.143], [-7.994, 5.183, -10.07], [-11.15, 5.198, -10.073], [-4.809, 5.158, -9.999], [-1.574, 5.158, -9.981], [-9.564, 2.624, -9.238], [-3.19, 2.622, -9.309], [-12.748, 2.622, -9.208], [-6.382, 2.619, -9.221], [-3.195, 0.668, -9.222], [-12.739, 0.66, -9.141], [-6.4, 0.657, -9.158], [-9.567, 0.66, -9.125], [-9.564, 3.242, -7.361], [-3.19, 3.238, -7.412], [-6.378, 3.24, -7.358], [-12.754, 3.241, -7.347], [-3.192, 5.191, -7.35], [-9.566, 5.194, -7.312], [-12.743, 5.19, -7.309], [-6.39, 5.19, -7.319], [-1.605, 0.645, -6.439], [-4.779, 0.645, -6.442], [-11.159, 0.647, -6.41], [-7.971, 0.646, -6.413], [-1.605, 2.604, -6.456], [-4.776, 2.604, -6.458], [-11.155, 2.6, -6.439], [-7.974, 2.6, -6.441], [-4.782, 0.001, -4.597], [-4.78, 3.238, -4.61], [-1.596, 0.001, -4.595], [-1.598, 3.238, -4.608], [-11.159, -0.002, -4.582], [-11.159, 3.239, -4.596], [-7.971, -0.002, -4.584], [-7.971, 3.239, -4.598], [-6.377, 2.599, -3.682], [-6.377, 0.642, -3.682], [-3.188, 2.599, -3.682], [-3.188, 0.642, -3.682], [0.0, 2.599, -3.682], [0.0, 0.642, -3.682], [-9.565, 2.599, -3.682], [-9.565, 0.642, -3.682], [-3.188, 0.002, -1.841], [-3.188, 3.239, -1.841], [0.0, 0.002, -1.841], [0.0, 3.239, -1.841], [-9.565, 0.002, -1.841], [-9.565, 3.239, -1.841], [-6.377, 0.002, -1.841], [-6.377, 3.239, -1.841], [-4.783, 2.599, -0.92], [-4.783, 0.642, -0.92], [-1.594, 2.599, -0.92], [-1.594, 0.642, -0.92], [-11.16, 2.599, -0.92], [-11.16, 0.642, -0.92], [-7.971, 2.599, -0.92], [-7.971, 0.642, -0.92], [-1.594, 0.002, 0.92], [-1.594, 3.239, 0.92], [-11.16, 0.002, 0.92], [-11.16, 3.239, 0.92], [-7.971, 0.002, 0.92], [-7.971, 3.239, 0.92], [-4.783, 0.002, 0.92], [-4.783, 3.239, 0.92], [-3.188, 2.599, 1.841], [-3.188, 0.642, 1.841], [0.0, 2.599, 1.841], [0.0, 0.642, 1.841], [-9.565, 2.599, 1.841], [-9.565, 0.642, 1.841], [-6.377, 2.599, 1.841], [-6.377, 0.642, 1.841], [0.0, 0.002, 3.682], [0.0, 3.239, 3.682], [-9.565, 0.002, 3.682], [-9.565, 3.239, 3.682], [-6.377, 0.002, 3.682], [-6.377, 3.239, 3.682], [-3.188, 0.002, 3.682], [-3.188, 3.239, 3.682], [-1.591, 2.597, 4.59], [-1.589, 0.642, 4.604], [-11.16, 2.599, 4.604], [-11.16, 0.64, 4.622], [-7.974, 2.597, 4.589], [-7.975, 0.642, 4.603], [-4.782, 2.594, 4.57], [-4.782, 0.645, 4.582], [-4.779, 5.198, 6.417], [-4.779, 3.248, 6.388], [-7.982, 5.2, 6.449], [-1.579, 5.2, 6.452], [-7.983, 3.244, 6.424], [-1.578, 3.244, 6.427], [-11.158, 5.204, 6.48], [-11.158, 3.242, 6.456], [-3.196, 2.597, 7.289], [-6.363, 2.597, 7.285], [-6.371, 0.65, 7.322], [-9.558, 2.594, 7.347], [-3.188, 0.65, 7.328], [-0.002, 2.594, 7.35], [-9.562, 0.641, 7.414], [0.001, 0.641, 7.419], [-3.2, 3.266, 9.102], [-6.355, 3.267, 9.095], [-6.353, 5.225, 9.182], [-3.202, 5.225, 9.189], [-9.55, 3.259, 9.215], [-0.006, 3.259, 9.22], [-9.549, 5.212, 9.308], [-0.009, 5.213, 9.314], [-1.634, 2.556, 9.969], [-7.921, 2.556, 9.959], [-11.154, 2.552, 10.02], [-4.779, 2.639, 10.084], [-7.924, 0.668, 10.11], [-1.633, 0.668, 10.125], [-11.154, 0.662, 10.187], [-4.779, 0.685, 10.103], [-4.758, 4.706, 11.683], [-7.427, 0.752, 12.019], [-2.14, 0.749, 12.039], [-11.152, 0.776, 12.163], [-2.583, 3.461, 12.351], [-6.922, 3.463, 12.328], [-11.13, 3.486, 12.51], [-4.743, 3.451, 13.868], [-9.059, 0.871, 13.922], [-0.464, 3.477, 14.025], [-0.44, 0.869, 13.898], [-9.028, 3.474, 14.031], [-4.734, 0.882, 13.818], [-6.895, 2.109, 14.411], [-2.598, 4.805, 14.476], [-2.59, 2.109, 14.444], [-6.891, 4.807, 14.441], [-11.125, 2.125, 14.596], [-11.124, 4.81, 14.641], [-11.108, 3.454, 16.738], [-2.603, 3.46, 16.573], [-6.827, 3.461, 16.534], [-8.988, 4.798, 16.281], [-0.471, 4.81, 16.263], [-4.719, 4.81, 16.12], [-8.984, 2.132, 16.285], [-0.473, 2.123, 16.25], [-4.723, 2.141, 16.113], [-11.092, 0.871, 16.77], [-2.607, 0.868, 16.627], [-6.813, 0.866, 16.581], [-10.272, 4.747, 18.752], [-1.775, 4.744, 18.613], [-6.011, 4.743, 18.586], [-8.189, 3.462, 18.748], [-12.465, 3.462, 18.949], [-3.943, 3.458, 18.805], [-10.277, 2.171, 18.776], [-1.773, 2.174, 18.606], [-6.012, 2.174, 18.576], [-8.207, 0.867, 18.742], [-12.479, 0.864, 18.952], [-3.958, 0.865, 18.835], [-10.767, 3.476, 20.898], [-2.258, 3.456, 20.782], [-6.496, 3.456, 20.741], [-8.638, 4.803, 21.183], [-0.176, 4.796, 21.324], [-4.407, 4.803, 21.221], [-8.651, 2.154, 21.21], [-0.167, 2.154, 21.333], [-4.405, 2.126, 21.255], [-10.775, 0.86, 20.889], [-2.249, 0.871, 20.763], [-6.507, 0.876, 20.71]]}}], "notes_on_the_results": {"notes": ["the search could add or remove atoms at the chemical potentials given, as if from a reservoir, and the interface energy includes what that gained; had the two crystals been their only source, with pure elements left over, the same cells would give 1.42 J/m², or less if those elements reacted in turn"]}, "run_times": ["structure search with the learned potential PET-MAD, 4 runs (100 to 213 atoms): 551 to 1,041 s each on 16 vCPUs (AMD EPYC).", "r²SCAN relaxation in our DFT code, 3 runs (100 to 213 atoms): 232 to 919 s each on 16 vCPUs (Intel Xeon).", "r²SCAN single point in our DFT code (213 atoms): 586 s on 60 vCPUs (Intel Xeon).", "r²SCAN single point in our DFT code, 2 runs (100 to 202 atoms): 195 to 500 s each on 16 vCPUs (Intel Xeon)."]}